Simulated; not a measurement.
{"formula": "Bi3In5S12", "space_group": "C2/m", "property": "point defect", "of": {"defect": "Bi on In's site", "site": ["In", "2a", 0, 0, 0]}, "method": {"name": "r²SCAN supercell at one k-point, searched from several starting structures in PBEsol, corrected for its size, and set against HSE06's band edges", "program": "VASP 6.6.1, with our DFT code for the band edges and the permittivity, and pydefect 0.10.1 for the correction"}, "notes": ["The remaining notes are on the crystal's structure and ground state.", "With spin–orbit coupling a gap in r²SCAN is usually too narrow, so it needn't be nearer the real one than the gap without."], "caution": "Some of these results are doubtful; see the notes after them.", "values": {"host_band_gap_eV": 2.09, "stable_charges": [0], "transition_levels": [], "formation_energy_with_fermi_level_at_valence_band_top_eV": {"0": 0.33, "-1": 2.49, "-2": 4.66}, "formation_energy_with_fermi_level_in_mid_gap_eV": 0.33, "growth_for_these_energies": {"favours_the_defect": "most", "chemical_potentials_from_elements_at_0_K_eV": {"Bi": -1.1, "In": -1.92}, "in_equilibrium_with": ["the phases into which the crystal would decompose, in its place", "solid In₂S₃ from the Materials Project", "solid BiInS₃ (structure by analogy)"]}}, "structure": {"cell": {"a": 33.423, "b": 3.892, "c": 14.464, "beta": 90.36}, "sites": [["Bi", "4i", 0.1344, 0, 0.4855], ["Bi", "4i", 0.3228, 0, 0.7699], ["Bi", "4i", 0.447, 0, 0.2902], ["In", "2a", 0, 0, 0], ["In", "2c", 0, 0, 0.5], ["In", "4i", 0.0698, 0, 0.22], ["In", "4i", 0.2179, 0, 0.9161], ["In", "4i", 0.3264, 0, 0.2799], ["In", "4i", 0.4022, 0, 0.0059], ["S", "4i", 0.0057, 0, 0.3187], ["S", "4i", 0.0621, 0, 0.9013], ["S", "4i", 0.1144, 0, 0.6816], ["S", "4i", 0.1251, 0, 0.1028], ["S", "4i", 0.193, 0, 0.3482], ["S", "4i", 0.2217, 0, 0.7372], ["S", "4i", 0.2277, 0, 0.0902], ["S", "4i", 0.3185, 0, 0.4591], ["S", "4i", 0.3376, 0, 0.1016], ["S", "4i", 0.397, 0, 0.6897], ["S", "4i", 0.4472, 0, 0.4729], ["S", "4i", 0.4661, 0, 0.8947]], "relaxed_in": "r²SCAN", "starting_structure": "a calculated one from the Materials Project"}, "ground_state": {"method": "r²SCAN", "program": "our DFT code", "energy_above_hull_meV_per_atom": 10, "magnetic_order": "none"}, "notes_on_the_results": {"notes": ["Charges from +2 to −2 were calculated, in a supercell of 120 atoms whose images lie 11.7 Å apart. There, at one mean-value k-point, away from Γ, VASP relaxed 20 defect structures with PBEsol, and then, with r²SCAN, the best at each charge that the defect held. A relaxation stops, often at its first step in the second functional, once it is predicted to gain under 4 meV more in the first or 8 meV in the second, and that gain is counted. One that runs out of steps may have up to 50 meV left. The size correction (after Kumagai and Oba) uses a static permittivity of 28 to 62 by axis. Of three sites it is on the one that is lowest at a charge of +2, by 0.00 and 0.01 eV in PBEsol. Its other charges were started only there, and on another site its levels may differ. Of the six sites that In has, only three were calculated.", "Aligned by the mean electrostatic potential, HSE06's valence-band top lies 0.33 eV below r²SCAN's, and its conduction-band bottom 0.12 eV above r²SCAN's, whose gap is 1.64 eV with the supercell's settings. These values leave out spin–orbit coupling, which narrows the ground state's gap by 0.12 eV. Unless it is said below, a deep level stays put while those edges move, so its depth changes by that edge's shift.", "The defect is neutral at every Fermi level, with no level in the gap. No negative state was found to be stable in the gap (though the crossing (0/−1) lies only 0.07 eV inside the conduction band).", "At a charge of 0, it has 6 S at 2.78 Å, where In had 6 S at 2.53 to 2.71 Å.", "These energies put the crystal 10 meV per atom above its competing phases of other formulas, which is within the functional's error, so it is taken as level with them, which narrows the chemical potentials' range or fixes them.", "At a charge of −1 and −2, where it isn't stable, the last carriers may be the band's own, which only so small a cell holds near the defect. Only the nearest neighbours are listed, so longer bonds may be left out.", "The remaining notes are on the crystal's structure and ground state.", "The ground state's band edges weren't searched for again with spin–orbit coupling, so its gap with that may be too wide.", "Spin–orbit coupling narrows the gap in r²SCAN little, if at all. In our tests on such compounds of Pb, Bi or Po, that gap was typically 20 to 30% narrower than HSE06's, which may itself be too wide."], "on_the_method": {"known_error": "This sort of defect wasn't checked systematically, but donors' levels deeper than 0.1 eV were 0.4 eV from measured ones on average, and anion vacancies' 0.6 eV; formation energies were 0.5 eV off for Schottky and Frenkel pairs, nearly all in halides, and a like calculation of neutral oxygen vacancies was 0.8 eV off."}}, "run_times": {"this_property": ["Our DFT code, r²SCAN single point (40 atoms, 20 k-points): 7 s on 16 vCPUs (AMD EPYC).", "Our DFT code, HSE06 single point with band energies (40 atoms, 10 k-points, bands at 4 k-points): 4.7 min on 32 vCPUs (AMD EPYC).", "Our DFT code, r²SCAN single point with band energies (40 atoms, 40 k-points, bands at 4 k-points): 12 s on 16 vCPUs (AMD EPYC).", "Our DFT code, r²SCAN DFPT Γ-point phonons, permittivity and Born charges with their ground state (40 atoms, 40 k-points, further k-points of its own for the field's response): 10 min on 16 vCPUs (AMD EPYC).", "Our DFT code, r²SCAN DFPT Γ-point phonons with their ground state (40 atoms, 96 k-points): 39 min on 16 vCPUs (AMD EPYC).", "pydefect, finite-size charge corrections, 18 runs: 2 to 4 s each on 4 vCPUs (AMD EPYC), summing to 43 s.", "Its runs, timed or not, include those on the perfect crystal, and any on an element, but not those behind its hull of competing phases."]}}